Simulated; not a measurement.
{"formula": "Fe4Pd4Pt", "space_group": "I4/mmm", "property": "electric field gradients and quadrupole couplings", "method": {"name": "r²SCAN", "program": "our DFT code", "known_error": "These runs use our DFT code's usual PAW data, as the ground state did."}, "notes": ["The gradients are for atoms at rest. Vzz is the tensor's principal value of largest size. A coupling is the size of eQVzz/h, for the isotope's tabulated quadrupole moment Q (Stone, IAEA, INDC(NDS)-0833, 2021).", "Spin–orbit coupling is left out, which can move the gradients at and beside Pt. In our tests it moved some heavy elements' by next to nothing, and Bi's in Bi₂Se₃ by over half.", "We haven't compared a gradient at Pt with measurement, so the known error doesn't cover it.", "The gradients are those of the magnetic state, whose order, uneven filling of the orbitals or slight distortion can give a site a gradient or an asymmetry that the structure's symmetry forbids. Where it makes a site's atoms differ, the largest is given. An NQR line leaves out the hyperfine field of that order, which would split it.", "The remaining notes are on the crystal's structure and ground state.", "r²SCAN puts the magnetic metals Cr, Fe and Co too low in energy beside many of their compounds, so one that has been made can seem unstable, most of all where that element is among its competing phases.", "r²SCAN can give a metal moments that are too large, or that the real one lacks, and can choose the wrong order."], "caution": "Some of these results are doubtful; see the notes after them.", "values": {"sites": {"Fe": {"Vzz_1e21_V_per_m2": -1.9, "asymmetry": 0.35}, "Pd": {"Vzz_1e21_V_per_m2": 3.79, "asymmetry": 0.36, "isotope": "105Pd", "quadrupole_coupling_size_MHz": 60.4, "highest_NQR_line_MHz": 17.7}, "Pt": {"Vzz_1e21_V_per_m2": -6.0, "asymmetry": 0.0, "Vzz_axis": "along c"}}}, "structure": {"cell": {"a": 7.912, "c": 4.01}, "sites": [["Fe", "8i", 0.3375, 0, 0], ["Pd", "8h", 0.3291, 0.3291, 0], ["Pt", "2a", 0, 0, 0]], "relaxed_in": "r²SCAN", "starting_structure": "a calculated one from the Alexandria database"}, "ground_state": {"method": "r²SCAN", "program": "our DFT code", "energy_above_hull_meV_per_atom": 65, "magnetic_order": "ferromagnetic"}, "notes_on_the_results": {"notes": ["By Löwdin's projections in our DFT code, Pt's d orbitals hold 9.09 electrons, and dxy + dx²−y² − (dxz + dyz)/2 − dz² is +0.01, with z along the axis of Vzz. These counts move charge from anions to cations, so they compare only between sites with like neighbours, and to about 0.03 electron. A positive imbalance makes Vzz more positive, but uneven p orbitals, which aren't counted, often outweigh it.", "The gradient at Pd and Pt is what is left of large parts that cancel. In our repeats of gradients over 0.3 × 10²¹ V/m² that passed our other checks, our DFT code's and VASP's sizes differed by over a quarter at 3 of 36 sites of Pd.", "At Fe and Pd, a coarser mesh of k-points may change the gradient by up to a quarter, or by 0.04 × 10²¹ V/m² where it is small."]}, "run_times": {"this_property": ["Our DFT code, r²SCAN single point with electric field gradients (9 atoms, 4,000 k-points, spin-polarised): 3.2 min on 16 vCPUs (Intel Xeon).", "Our DFT code, r²SCAN single point with electric field gradients on a coarser k-mesh as a check (9 atoms, 1,536 k-points, spin-polarised): 4.6 min on 4 vCPUs (Intel Xeon).", "Our DFT code, r²SCAN single point (9 atoms, 768 k-points, spin-polarised): 4.9 min on 4 vCPUs (Intel Xeon).", "Together these used 89 vCPU-minutes."]}}